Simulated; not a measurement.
{"series": "H, at the dangling bond that H113 leaves in a stack of SiO₂ on Si(001) (model 3), and in stacks of the same bonding, by the channel's share of Ge", "what_changes": "the channel's share of Ge", "about": "These values are gathered from the members' own records, and the series may have further members that aren't given here. A pair of members is compared in the methods that have both. The methods disagree on it if two put it in opposite orders, each by more than any stated margin, and it's otherwise too close to tell if one is within that margin. Signs are counted likewise. A percentage is null where the mean size is within the margin. Agreement between methods doesn't show that they're right.", "quantities": [{"quantity": "the binding energy against the free atoms or radicals, in eV, with the Fermi level at mid-gap in the material that each member names", "methods_and_checks": [{"for": ["0%: a dangling bond on Si, backed by three O, with Si"], "about": "Plane-wave PAW DFT, with waves that fade out about a cutoff of 510 eV and end at 561, the one k-point (¼, ¼, ¼) and 0.01 eV of Gaussian smearing. The meta-GGA r²SCAN and the screened hybrid HSE06 each relaxed all the atoms, at a fixed lattice. The learned potential PET-MAD proposed the forms. Each defect is in its lowest held charge, and a group such as OH is whole unless a note says otherwise. A layer's band edges are calculated apart, in the same functional on a k-mesh, and lined up by the potential at its inner atoms. They are the bulk material's, and lack a thin layer's confinement, though a monolayer's are those of the lone sheet. A crystal's have r²SCAN's shift from spin–orbit coupling, which nothing else has, and a glass's lie in the tails of its bands. Against 10 measured activation energies of H₂'s reaction with dangling bonds and of the H's loss, with zero-point terms, HSE06 was 0.35 eV off on average (16% of their size). That missed our marks, but beat predicting no change between like cases. The others' mean misses were: HISS 0.36 eV (17%), r²SCAN 0.39 eV (18%). At the Si and Ge of a channel, its barriers counted from H₂ in the gas were on average 0.33 eV too low (21%), and its energies to free an H atom 0.48 eV too high (18%). Some of the measured barriers count from H₂ dissolved in the oxide, which could move that first error by 0.1 eV (6%) either way. Those are all in Si, SiGe, SiC or SiO₂, and no other material's, passivant's or step's energy was checked. r²SCAN's anharmonic X–H stretches were on average 2.6% from 12 measured ones, some of them on free surfaces. That failed our check, as it did no better between like cases than predicting no change. Against 10 measured levels of dangling bonds at Si and SiC under SiO₂, HSE06 was 0.58 eV off on average (28% of the gap). That failed our check, as it did no better between like cases than predicting no change. On Si its +1/0 levels were on average 0.31 eV too low (28%), and its 0/−1 levels 0.13 eV too high (12%). On SiC those of a C adatom over a second-layer C, which may not be the measured centre, were 2.01 eV too high (62%). Against 46 measured levels of main-group defects in bulk crystals, placed in the middle of such stacks' channels, HSE06 gave a value for 43, and was 0.13 eV off on average (7% of the gap). That missed our marks, but beat predicting no change between like cases. Against 24 measured levels of transition metals placed likewise, HSE06 was 0.18 eV off on average (13% of the gap). That passed our check. Against 9 measured levels in insulators, which are less surely assigned, HSE06 gave a value for 7, and was 0.54 eV off on average (8% of the insulator's calculated gap), mostly too low. That missed our marks, but beat predicting no change between like cases. Against 36 measured valence offsets at insulators, HSE06 was 0.73 eV off on average (36% of their size), mostly too low. That missed our marks, but beat predicting no change between like cases. HSE06's isotropic hyperfine couplings were a median of 22% from 9 measured ones. That missed our marks, but beat predicting no change between like cases. For SiO₂ on Si(001) (model 3), the HSE06 barrier for holes from Si into amorphous SiO₂, as a mean over its interfaces, is 0.69 eV (15%) under the median of 4 laboratories' measurements. For SiO₂ on Si(001) (model 3), the HSE06 barrier for electrons from the valence edge of Si into amorphous SiO₂, as a mean over its interfaces, is 0.55 eV (13%) under the median of 2 laboratories' measurements. On SiO₂ on Si(001) (model 3): The disorder of so small a cell leaves a built-in field of about 0.5 V/nm in the film, in HSE06, which shifts its levels with depth."}, {"for": ["25%: a dangling bond on Si, backed by three O, with Si₀.₇₅Ge₀.₂₅"], "about": "Plane-wave PAW DFT, with waves that fade out about a cutoff of 510 eV and end at 561, the one k-point (¼, ¼, ¼) and 0.01 eV of Gaussian smearing. The meta-GGA r²SCAN and the screened hybrid HSE06 each relaxed all the atoms, at a fixed lattice. The learned potential PET-MAD proposed the forms. Each defect is in its lowest held charge, and a group such as OH is whole unless a note says otherwise. A layer's band edges are calculated apart, in the same functional on a k-mesh, and lined up by the potential at its inner atoms. They are the bulk material's, and lack a thin layer's confinement, though a monolayer's are those of the lone sheet. A crystal's have r²SCAN's shift from spin–orbit coupling, which nothing else has, and a glass's lie in the tails of its bands. Against 10 measured activation energies of H₂'s reaction with dangling bonds and of the H's loss, with zero-point terms, HSE06 was 0.35 eV off on average (16% of their size). That missed our marks, but beat predicting no change between like cases. The others' mean misses were: HISS 0.36 eV (17%), r²SCAN 0.39 eV (18%). At the Si and Ge of a channel, its barriers counted from H₂ in the gas were on average 0.33 eV too low (21%), and its energies to free an H atom 0.48 eV too high (18%). Some of the measured barriers count from H₂ dissolved in the oxide, which could move that first error by 0.1 eV (6%) either way. Those are all in Si, SiGe, SiC or SiO₂, and no other material's, passivant's or step's energy was checked. r²SCAN's anharmonic X–H stretches were on average 2.6% from 12 measured ones, some of them on free surfaces. That failed our check, as it did no better between like cases than predicting no change. Against 10 measured levels of dangling bonds at Si and SiC under SiO₂, HSE06 was 0.58 eV off on average (28% of the gap). That failed our check, as it did no better between like cases than predicting no change. On Si its +1/0 levels were on average 0.31 eV too low (28%), and its 0/−1 levels 0.13 eV too high (12%). On SiC those of a C adatom over a second-layer C, which may not be the measured centre, were 2.01 eV too high (62%). Against 46 measured levels of main-group defects in bulk crystals, placed in the middle of such stacks' channels, HSE06 gave a value for 43, and was 0.13 eV off on average (7% of the gap). That missed our marks, but beat predicting no change between like cases. Against 24 measured levels of transition metals placed likewise, HSE06 was 0.18 eV off on average (13% of the gap). That passed our check. Against 9 measured levels in insulators, which are less surely assigned, HSE06 gave a value for 7, and was 0.54 eV off on average (8% of the insulator's calculated gap), mostly too low. That missed our marks, but beat predicting no change between like cases. Against 36 measured valence offsets at insulators, HSE06 was 0.73 eV off on average (36% of their size), mostly too low. That missed our marks, but beat predicting no change between like cases. HSE06's isotropic hyperfine couplings were a median of 22% from 9 measured ones. That missed our marks, but beat predicting no change between like cases. On SiO₂ on strained Si₀.₇₅Ge₀.₂₅(001): The disorder of so small a cell leaves a built-in field of about 0.5 V/nm in the film, in HSE06, which shifts its levels with depth. The alloy's order has two planes of pure Si and two of half Ge in turn, which a trend with depth will follow. The three planes beside interface 2 have no Ge."}, {"for": ["50%: a dangling bond on Si, backed by three O, with Si₀.₅Ge₀.₅"], "about": "Plane-wave PAW DFT, with waves that fade out about a cutoff of 510 eV and end at 561, the one k-point (¼, ¼, ¼) and 0.01 eV of Gaussian smearing. The meta-GGA r²SCAN and the screened hybrid HSE06 each relaxed all the atoms, at a fixed lattice. The learned potential PET-MAD proposed the forms. Each defect is in its lowest held charge, and a group such as OH is whole unless a note says otherwise. A layer's band edges are calculated apart, in the same functional on a k-mesh, and lined up by the potential at its inner atoms. They are the bulk material's, and lack a thin layer's confinement, though a monolayer's are those of the lone sheet. A crystal's have r²SCAN's shift from spin–orbit coupling, which nothing else has, and a glass's lie in the tails of its bands. Against 10 measured activation energies of H₂'s reaction with dangling bonds and of the H's loss, with zero-point terms, HSE06 was 0.35 eV off on average (16% of their size). That missed our marks, but beat predicting no change between like cases. The others' mean misses were: HISS 0.36 eV (17%), r²SCAN 0.39 eV (18%). At the Si and Ge of a channel, its barriers counted from H₂ in the gas were on average 0.33 eV too low (21%), and its energies to free an H atom 0.48 eV too high (18%). Some of the measured barriers count from H₂ dissolved in the oxide, which could move that first error by 0.1 eV (6%) either way. Those are all in Si, SiGe, SiC or SiO₂, and no other material's, passivant's or step's energy was checked. r²SCAN's anharmonic X–H stretches were on average 2.6% from 12 measured ones, some of them on free surfaces. That failed our check, as it did no better between like cases than predicting no change. Against 10 measured levels of dangling bonds at Si and SiC under SiO₂, HSE06 was 0.58 eV off on average (28% of the gap). That failed our check, as it did no better between like cases than predicting no change. On Si its +1/0 levels were on average 0.31 eV too low (28%), and its 0/−1 levels 0.13 eV too high (12%). On SiC those of a C adatom over a second-layer C, which may not be the measured centre, were 2.01 eV too high (62%). Against 46 measured levels of main-group defects in bulk crystals, placed in the middle of such stacks' channels, HSE06 gave a value for 43, and was 0.13 eV off on average (7% of the gap). That missed our marks, but beat predicting no change between like cases. Against 24 measured levels of transition metals placed likewise, HSE06 was 0.18 eV off on average (13% of the gap). That passed our check. Against 9 measured levels in insulators, which are less surely assigned, HSE06 gave a value for 7, and was 0.54 eV off on average (8% of the insulator's calculated gap), mostly too low. That missed our marks, but beat predicting no change between like cases. Against 36 measured valence offsets at insulators, HSE06 was 0.73 eV off on average (36% of their size), mostly too low. That missed our marks, but beat predicting no change between like cases. HSE06's isotropic hyperfine couplings were a median of 22% from 9 measured ones. That missed our marks, but beat predicting no change between like cases. For SiO₂ on strained Si₀.₅Ge₀.₅(001), the HSE06 barrier for electrons from Si₀.₅Ge₀.₅ into amorphous SiO₂, as a mean over its interfaces, is 0.70 eV (23%) under one laboratory's measurement. On SiO₂ on strained Si₀.₅Ge₀.₅(001): The disorder of so small a cell leaves a built-in field of about 0.5 V/nm in the film, in HSE06, which shifts its levels with depth."}], "members": [{"member": "0%: a dangling bond on Si, backed by three O, with Si", "note": "Bare: In r²SCAN the search found a lower electronic state for charge −1, whose energy is given without a relaxation of its own. Bare: In charge 0 the atoms ended in different forms in HSE06 and r²SCAN, so part of their difference is one of structure.", "HSE06": 4.23, "HISS": 4.3, "r²SCAN": 4.21}, {"member": "25%: a dangling bond on Si, backed by three O, with Si₀.₇₅Ge₀.₂₅", "note": "Bare: In r²SCAN the search found a lower electronic state for charge −1, whose energy is given without a relaxation of its own. Bare: In charge 0 the atoms ended in different forms in HSE06 and r²SCAN, so part of their difference is one of structure.", "HSE06": 4.23, "HISS": 4.3, "r²SCAN": 4.21}, {"member": "50%: a dangling bond on Si, backed by three O, with Si₀.₅Ge₀.₅", "HSE06": 4.24, "HISS": 4.31, "r²SCAN": 4.21}], "agreement": {"margin": 0.05, "all methods": {"on_each_member's_sign": {"agree": 3, "disagree": 0}, "on_each_pair's_order": {"agree": 0, "disagree": 0, "too_close_to_tell": 3}}, "HISS against HSE06": {"on_each_member's_sign": {"agree": 3, "disagree": 0}, "on_each_pair's_order": {"agree": 0, "disagree": 0, "too_close_to_tell": 3}, "mean_difference": 0.07, "mean_absolute_difference_as_percent_of_the_mean_size": 1.7, "mean_absolute_difference_in_changes_between_members_as_percent_of_their_mean_size": null}, "r²SCAN against HSE06": {"on_each_member's_sign": {"agree": 3, "disagree": 0}, "on_each_pair's_order": {"agree": 0, "disagree": 0, "too_close_to_tell": 3}, "mean_difference": -0.0233, "mean_absolute_difference_as_percent_of_the_mean_size": 0.6, "mean_absolute_difference_in_changes_between_members_as_percent_of_their_mean_size": null}}}, {"quantity": "the energy that passivation takes up, in eV, with atoms exchanged with their elements and the Fermi level at mid-gap in the material that each member names", "methods_and_checks": [{"for": ["0%: a dangling bond on Si, backed by three O, with Si"], "about": "Plane-wave PAW DFT, with waves that fade out about a cutoff of 510 eV and end at 561, the one k-point (¼, ¼, ¼) and 0.01 eV of Gaussian smearing. The meta-GGA r²SCAN and the screened hybrid HSE06 each relaxed all the atoms, at a fixed lattice. The learned potential PET-MAD proposed the forms. Each defect is in its lowest held charge, and a group such as OH is whole unless a note says otherwise. A layer's band edges are calculated apart, in the same functional on a k-mesh, and lined up by the potential at its inner atoms. They are the bulk material's, and lack a thin layer's confinement, though a monolayer's are those of the lone sheet. A crystal's have r²SCAN's shift from spin–orbit coupling, which nothing else has, and a glass's lie in the tails of its bands. Against 10 measured activation energies of H₂'s reaction with dangling bonds and of the H's loss, with zero-point terms, HSE06 was 0.35 eV off on average (16% of their size). That missed our marks, but beat predicting no change between like cases. The others' mean misses were: HISS 0.36 eV (17%), r²SCAN 0.39 eV (18%). At the Si and Ge of a channel, its barriers counted from H₂ in the gas were on average 0.33 eV too low (21%), and its energies to free an H atom 0.48 eV too high (18%). Some of the measured barriers count from H₂ dissolved in the oxide, which could move that first error by 0.1 eV (6%) either way. Those are all in Si, SiGe, SiC or SiO₂, and no other material's, passivant's or step's energy was checked. r²SCAN's anharmonic X–H stretches were on average 2.6% from 12 measured ones, some of them on free surfaces. That failed our check, as it did no better between like cases than predicting no change. Against 10 measured levels of dangling bonds at Si and SiC under SiO₂, HSE06 was 0.58 eV off on average (28% of the gap). That failed our check, as it did no better between like cases than predicting no change. On Si its +1/0 levels were on average 0.31 eV too low (28%), and its 0/−1 levels 0.13 eV too high (12%). On SiC those of a C adatom over a second-layer C, which may not be the measured centre, were 2.01 eV too high (62%). Against 46 measured levels of main-group defects in bulk crystals, placed in the middle of such stacks' channels, HSE06 gave a value for 43, and was 0.13 eV off on average (7% of the gap). That missed our marks, but beat predicting no change between like cases. Against 24 measured levels of transition metals placed likewise, HSE06 was 0.18 eV off on average (13% of the gap). That passed our check. Against 9 measured levels in insulators, which are less surely assigned, HSE06 gave a value for 7, and was 0.54 eV off on average (8% of the insulator's calculated gap), mostly too low. That missed our marks, but beat predicting no change between like cases. Against 36 measured valence offsets at insulators, HSE06 was 0.73 eV off on average (36% of their size), mostly too low. That missed our marks, but beat predicting no change between like cases. HSE06's isotropic hyperfine couplings were a median of 22% from 9 measured ones. That missed our marks, but beat predicting no change between like cases. For SiO₂ on Si(001) (model 3), the HSE06 barrier for holes from Si into amorphous SiO₂, as a mean over its interfaces, is 0.69 eV (15%) under the median of 4 laboratories' measurements. For SiO₂ on Si(001) (model 3), the HSE06 barrier for electrons from the valence edge of Si into amorphous SiO₂, as a mean over its interfaces, is 0.55 eV (13%) under the median of 2 laboratories' measurements. On SiO₂ on Si(001) (model 3): The disorder of so small a cell leaves a built-in field of about 0.5 V/nm in the film, in HSE06, which shifts its levels with depth."}, {"for": ["25%: a dangling bond on Si, backed by three O, with Si₀.₇₅Ge₀.₂₅"], "about": "Plane-wave PAW DFT, with waves that fade out about a cutoff of 510 eV and end at 561, the one k-point (¼, ¼, ¼) and 0.01 eV of Gaussian smearing. The meta-GGA r²SCAN and the screened hybrid HSE06 each relaxed all the atoms, at a fixed lattice. The learned potential PET-MAD proposed the forms. Each defect is in its lowest held charge, and a group such as OH is whole unless a note says otherwise. A layer's band edges are calculated apart, in the same functional on a k-mesh, and lined up by the potential at its inner atoms. They are the bulk material's, and lack a thin layer's confinement, though a monolayer's are those of the lone sheet. A crystal's have r²SCAN's shift from spin–orbit coupling, which nothing else has, and a glass's lie in the tails of its bands. Against 10 measured activation energies of H₂'s reaction with dangling bonds and of the H's loss, with zero-point terms, HSE06 was 0.35 eV off on average (16% of their size). That missed our marks, but beat predicting no change between like cases. The others' mean misses were: HISS 0.36 eV (17%), r²SCAN 0.39 eV (18%). At the Si and Ge of a channel, its barriers counted from H₂ in the gas were on average 0.33 eV too low (21%), and its energies to free an H atom 0.48 eV too high (18%). Some of the measured barriers count from H₂ dissolved in the oxide, which could move that first error by 0.1 eV (6%) either way. Those are all in Si, SiGe, SiC or SiO₂, and no other material's, passivant's or step's energy was checked. r²SCAN's anharmonic X–H stretches were on average 2.6% from 12 measured ones, some of them on free surfaces. That failed our check, as it did no better between like cases than predicting no change. Against 10 measured levels of dangling bonds at Si and SiC under SiO₂, HSE06 was 0.58 eV off on average (28% of the gap). That failed our check, as it did no better between like cases than predicting no change. On Si its +1/0 levels were on average 0.31 eV too low (28%), and its 0/−1 levels 0.13 eV too high (12%). On SiC those of a C adatom over a second-layer C, which may not be the measured centre, were 2.01 eV too high (62%). Against 46 measured levels of main-group defects in bulk crystals, placed in the middle of such stacks' channels, HSE06 gave a value for 43, and was 0.13 eV off on average (7% of the gap). That missed our marks, but beat predicting no change between like cases. Against 24 measured levels of transition metals placed likewise, HSE06 was 0.18 eV off on average (13% of the gap). That passed our check. Against 9 measured levels in insulators, which are less surely assigned, HSE06 gave a value for 7, and was 0.54 eV off on average (8% of the insulator's calculated gap), mostly too low. That missed our marks, but beat predicting no change between like cases. Against 36 measured valence offsets at insulators, HSE06 was 0.73 eV off on average (36% of their size), mostly too low. That missed our marks, but beat predicting no change between like cases. HSE06's isotropic hyperfine couplings were a median of 22% from 9 measured ones. That missed our marks, but beat predicting no change between like cases. On SiO₂ on strained Si₀.₇₅Ge₀.₂₅(001): The disorder of so small a cell leaves a built-in field of about 0.5 V/nm in the film, in HSE06, which shifts its levels with depth. The alloy's order has two planes of pure Si and two of half Ge in turn, which a trend with depth will follow. The three planes beside interface 2 have no Ge."}, {"for": ["50%: a dangling bond on Si, backed by three O, with Si₀.₅Ge₀.₅"], "about": "Plane-wave PAW DFT, with waves that fade out about a cutoff of 510 eV and end at 561, the one k-point (¼, ¼, ¼) and 0.01 eV of Gaussian smearing. The meta-GGA r²SCAN and the screened hybrid HSE06 each relaxed all the atoms, at a fixed lattice. The learned potential PET-MAD proposed the forms. Each defect is in its lowest held charge, and a group such as OH is whole unless a note says otherwise. A layer's band edges are calculated apart, in the same functional on a k-mesh, and lined up by the potential at its inner atoms. They are the bulk material's, and lack a thin layer's confinement, though a monolayer's are those of the lone sheet. A crystal's have r²SCAN's shift from spin–orbit coupling, which nothing else has, and a glass's lie in the tails of its bands. Against 10 measured activation energies of H₂'s reaction with dangling bonds and of the H's loss, with zero-point terms, HSE06 was 0.35 eV off on average (16% of their size). That missed our marks, but beat predicting no change between like cases. The others' mean misses were: HISS 0.36 eV (17%), r²SCAN 0.39 eV (18%). At the Si and Ge of a channel, its barriers counted from H₂ in the gas were on average 0.33 eV too low (21%), and its energies to free an H atom 0.48 eV too high (18%). Some of the measured barriers count from H₂ dissolved in the oxide, which could move that first error by 0.1 eV (6%) either way. Those are all in Si, SiGe, SiC or SiO₂, and no other material's, passivant's or step's energy was checked. r²SCAN's anharmonic X–H stretches were on average 2.6% from 12 measured ones, some of them on free surfaces. That failed our check, as it did no better between like cases than predicting no change. Against 10 measured levels of dangling bonds at Si and SiC under SiO₂, HSE06 was 0.58 eV off on average (28% of the gap). That failed our check, as it did no better between like cases than predicting no change. On Si its +1/0 levels were on average 0.31 eV too low (28%), and its 0/−1 levels 0.13 eV too high (12%). On SiC those of a C adatom over a second-layer C, which may not be the measured centre, were 2.01 eV too high (62%). Against 46 measured levels of main-group defects in bulk crystals, placed in the middle of such stacks' channels, HSE06 gave a value for 43, and was 0.13 eV off on average (7% of the gap). That missed our marks, but beat predicting no change between like cases. Against 24 measured levels of transition metals placed likewise, HSE06 was 0.18 eV off on average (13% of the gap). That passed our check. Against 9 measured levels in insulators, which are less surely assigned, HSE06 gave a value for 7, and was 0.54 eV off on average (8% of the insulator's calculated gap), mostly too low. That missed our marks, but beat predicting no change between like cases. Against 36 measured valence offsets at insulators, HSE06 was 0.73 eV off on average (36% of their size), mostly too low. That missed our marks, but beat predicting no change between like cases. HSE06's isotropic hyperfine couplings were a median of 22% from 9 measured ones. That missed our marks, but beat predicting no change between like cases. For SiO₂ on strained Si₀.₅Ge₀.₅(001), the HSE06 barrier for electrons from Si₀.₅Ge₀.₅ into amorphous SiO₂, as a mean over its interfaces, is 0.70 eV (23%) under one laboratory's measurement. On SiO₂ on strained Si₀.₅Ge₀.₅(001): The disorder of so small a cell leaves a built-in field of about 0.5 V/nm in the film, in HSE06, which shifts its levels with depth."}], "members": [{"member": "0%: a dangling bond on Si, backed by three O, with Si", "note": "Bare: In r²SCAN the search found a lower electronic state for charge −1, whose energy is given without a relaxation of its own. Bare: In charge 0 the atoms ended in different forms in HSE06 and r²SCAN, so part of their difference is one of structure.", "HSE06": -1.97, "HISS": -2.04, "r²SCAN": -1.88}, {"member": "25%: a dangling bond on Si, backed by three O, with Si₀.₇₅Ge₀.₂₅", "note": "Bare: In r²SCAN the search found a lower electronic state for charge −1, whose energy is given without a relaxation of its own. Bare: In charge 0 the atoms ended in different forms in HSE06 and r²SCAN, so part of their difference is one of structure.", "HSE06": -1.97, "HISS": -2.04, "r²SCAN": -1.88}, {"member": "50%: a dangling bond on Si, backed by three O, with Si₀.₅Ge₀.₅", "HSE06": -1.97, "HISS": -2.05, "r²SCAN": -1.88}], "agreement": {"margin": 0.05, "all methods": {"on_each_member's_sign": {"agree": 3, "disagree": 0}, "on_each_pair's_order": {"agree": 0, "disagree": 0, "too_close_to_tell": 3}}, "HISS against HSE06": {"on_each_member's_sign": {"agree": 3, "disagree": 0}, "on_each_pair's_order": {"agree": 0, "disagree": 0, "too_close_to_tell": 3}, "mean_difference": -0.0733, "mean_absolute_difference_as_percent_of_the_mean_size": 3.7, "mean_absolute_difference_in_changes_between_members_as_percent_of_their_mean_size": null}, "r²SCAN against HSE06": {"on_each_member's_sign": {"agree": 3, "disagree": 0}, "on_each_pair's_order": {"agree": 0, "disagree": 0, "too_close_to_tell": 3}, "mean_difference": 0.09, "mean_absolute_difference_as_percent_of_the_mean_size": 4.6, "mean_absolute_difference_in_changes_between_members_as_percent_of_their_mean_size": null}}}]}